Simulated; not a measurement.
{"formula": "Ti3VC3", "space_group": "Cmcm", "property": "electric field gradients and quadrupole couplings", "method": {"name": "r²SCAN", "program": "dft", "known_error": "In our tests on 74 crystals, none a known magnet or with a U, 83 quadrupole couplings lay typically 10% from the measured ones, but small ones can be far off, and in four salts with nearly degenerate d orbitals Fe's Mössbauer splittings were mostly 1.6 to 3 times too large."}, "notes": ["The gradients are for atoms at rest. Vzz is the tensor's principal value of largest size. A coupling is the size of eQVzz/h, for the isotope's tabulated quadrupole moment Q (Stone, IAEA, INDC(NDS)-0833, 2021). A site's number counts its element's sites in the structure's order.", "The gradients are those of the magnetic state, whose order, uneven filling of the orbitals or slight distortion can give a site a gradient or an asymmetry that the structure's symmetry forbids. Where it makes a site's atoms differ, the largest is given. An NQR line leaves out the hyperfine field of that order, which would split it.", "The remaining notes are on the crystal's structure and ground state.", "r²SCAN can give a metal moments that are too large, or that the real one lacks, and can choose the wrong order."], "caution": "Some of these results are doubtful; see the notes after them.", "structure": {"cell": {"a": 8.284, "b": 8.668, "c": 4.35}, "sites": [["Ti", "4c", 0, 0.1135, 0.25], ["Ti", "8g", 0.2472, 0.3763, 0.25], ["V", "4c", 0, 0.6468, 0.25], ["C", "4c", 0, 0.8731, 0.25], ["C", "8g", 0.2391, 0.6243, 0.25]], "relaxed_in": "r²SCAN", "starting_structure": "a calculated one from the Alexandria database"}, "values": {"sites": {"Ti1": {"Vzz_1e21_V_per_m2": -1.76, "asymmetry": 0.87, "isotope": "49Ti", "quadrupole_coupling_size_MHz": 10.5, "highest_NQR_line_MHz": 2.07}, "Ti2": {"Vzz_1e21_V_per_m2": 2.53, "asymmetry": 0.57, "isotope": "49Ti", "quadrupole_coupling_size_MHz": 15.1, "highest_NQR_line_MHz": 3.13}, "V": {"Vzz_1e21_V_per_m2": -9.64, "asymmetry": 0.73, "Vzz_axis": "along a (towards a neighbouring C)", "isotope": "51V", "quadrupole_coupling_size_MHz": 12.1, "highest_NQR_line_MHz": 2.45}, "C1": {"Vzz_1e21_V_per_m2": 1.04, "asymmetry": 0.2}, "C2": {"Vzz_1e21_V_per_m2": -0.7, "asymmetry": 0.03}}}, "ground_state": {"method": "r²SCAN", "program": "dft", "energy_above_hull_meV_per_atom": 78, "magnetic_order": "antiferromagnetic"}, "notes_on_the_results": {"notes": ["By Löwdin's projections, V's d orbitals hold 3.75 electrons, and dxy + dx²−y² − (dxz + dyz)/2 − dz² is +0.03, with z along the axis of Vzz. These counts move charge from anions to cations, so they compare only between sites with like neighbours, and to about 0.03 electron. A positive imbalance makes Vzz more positive, but uneven p orbitals, which aren't counted, often outweigh it.", "At Ti1, Ti2, C1 and C2, a coarser mesh of k-points may change the gradient by up to a quarter, or by 0.04 × 10²¹ V/m² where it is small.", "Where the asymmetry is near 1, Vzz's sign and axis say little."]}, "run_times": {"this_property": ["r²SCAN single point with electric field gradients, 2 runs (14 atoms, spin-polarised): 74 s (600 k-points) and 2.5 min (1,296 k-points) on 16 vCPUs (AMD EPYC).", "r²SCAN single point (14 atoms, 600 k-points, spin-polarised): 80 s on 16 vCPUs (AMD EPYC).", "Together these used 81 vCPU-minutes."]}}